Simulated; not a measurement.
{"formula": "Rb3Ca2UO6", "space_group": "C2/m", "property": "Bader charges", "method": {"name": "r²SCAN+U (U = 1 eV on uranium), with Bader's analysis of the density", "program": "our DFT code", "known_error": "In our tests on over 100 crystals, our DFT code's and VASP's mean charges of an element differed by 0.01 e in the median, and by about 0.3 e at most, in perchlorates, where our DFT code's match a calculation with all the electrons."}, "notes": ["A Bader charge is not an oxidation state: in a salt it's usually smaller, and in an alloy it also counts how the atoms share the space.", "Our own script averages the atoms' charges, and gives any maximum of the density on a bond between two like atoms of a non-metal or metalloid to those atoms.", "The values leave out spin–orbit coupling.", "The remaining notes are on the crystal's structure and ground state.", "The ground state's moments on uranium are the spins alone, without the orbital moments that spin–orbit coupling brings. The real moments on uranium, and their order, may be quite different, or they may vanish.", "In our tests on UO₂, CeO₂ and CeF₃, the gap in r²SCAN+U was about 1 to 3 eV too narrow (against the measured gaps in Chen and Kaltsoyannis, J. Phys. Chem. C 126, 11426, 2022; Lukens et al., Chemical Science, 2023; and Itoh et al., Journal of Luminescence, 2009).", "With spin–orbit coupling a gap in r²SCAN+U is usually too narrow, so it needn't be nearer the real one than the gap without.", "r²SCAN+U can choose the wrong magnetic order, or give one to a crystal that really has none."], "caution": "The crystal's structure or ground state is in some doubt; see the notes after the results.", "structure": {"cell": {"a": 6.075, "b": 10.518, "c": 6.783, "beta": 107.27}, "sites": [["Rb", "2a", 0, 0, 0], ["Rb", "4g", 0, 0.3275, 0], ["Ca", "4h", 0, 0.1665, 0.5], ["U", "2d", 0, 0.5, 0.5], ["O", "4i", 0.2555, 0, 0.6804], ["O", "8j", 0.212, 0.3475, 0.678]], "relaxed_in": "r²SCAN+U (U = 1 eV on uranium)", "starting_structure": "a calculated one from the Alexandria database"}, "values": {"mean_charges_e": {"Rb": 0.81, "Ca": 1.56, "U": 2.71, "O": -1.38}, "mean_basin_volumes_Å3": {"Rb": 23.2, "Ca": 12.2, "U": 15.7, "O": 16.2}}, "ground_state": {"method": "r²SCAN+U", "program": "our DFT code", "energy_above_hull_meV_per_atom": 0, "magnetic_order": "ferromagnetic", "kind_of_order_is_decided_in_this_method": false}, "notes_on_the_results": {"notes": ["The remaining notes are on the crystal's structure and ground state.", "The magnetic order is undecided, since the lowest states are too close to rank with confidence.", "The gap depends on the order: in r²SCAN+U and on the same k-points, another state, with opposed spins and no net moment, has a gap that is 0.09 eV wider."]}, "run_times": {"this_property": ["Our DFT code, r²SCAN+U single point with Bader charges (12 atoms, 192 k-points, spin-polarised): 32 s on 16 vCPUs (Intel Xeon)."]}}